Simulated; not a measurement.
{"series": "A molecule breaks one of a surface atom's bonds (the etchant: MeOH; the proton's relay: none; the atom's end groups: F; the atom's bonds to the solid: 3; the kind of bond: one to the solid)", "what_changes": "the surface and its site", "about": "These values are gathered from the members' own records, and the series may have further members that aren't given here. A pair of members is compared in the methods that have both. The methods disagree on it if two put it in opposite orders, each by more than any stated margin, and it's otherwise too close to tell if one is within that margin. Signs are counted likewise. A percentage is null where the mean size is within the margin. Agreement between methods doesn't show that they're right.", "quantities": [{"quantity": "the barrier from the lowest earlier minimum on the surface to the saddle, in eV", "methods_and_checks": ["Plane-wave PAW DFT on slabs in VASP 6.6.1, with no zero-point terms. A learned potential proposed the structures, r²SCAN+rVV10 converged them, and any other method is a single point on those. Where 17 saddles from the same search were set against experiments, mostly for small molecules on silicon and metals, r²SCAN+rVV10's energy from the gas was off by 0.38 eV on average (70% of their mean size), and too low in 16. Against seven measured activation energies of eliminations from silanes, halodisilanes and germanes in the gas, r²SCAN+rVV10 with zero-point terms was off by 0.18 eV on average (8%), and missed our mark on the changes between like reactions (0.28 eV off, or about 100% of their mean size). On those molecules ωB97M-V (7%) and CCSD(T) (5%) met our marks. The highest step of one atom's removal didn't predict the measured activation energies of eight whole etches of Si and SiO₂, and missed our mark. Three of those, all by halogens or their atoms, had a stage for which no path to a stable product was found, and the other five were off by 0.8 eV on average (about 80%). These checks, and any counts of repeated searches, are from calculations in our DFT code, another code. The quickest 26 of 28 steps that were searched afresh in both codes had the same sort of outcome, though in one a search found only a part of the path. Their r²SCAN+rVV10 barriers and other energies differed by a mean 0.018 eV (under 2%), and by at most 0.05 eV but for two reaction energies (0.13 and 0.28 eV), whose searches probably found different products. The other 2 weren't compared. RPBE has no dispersion term, so can put a state that dispersion binds, as it does a large adsorbed molecule, far too high. The methods' agreement is therefore also counted without it. A value “on a cluster” is a hybrid's on the slab, corrected to the named method on a cluster that is cut from it, and so isn't independent of that hybrid's."], "members": [{"member": "amorphous SiO₂ with 4.1 OH per nm²; site 1; (*O)₃SiF; bond to *O (a back bond)", "note": "Its own record lists a doubt. It counts from a form of the surface 0.25 eV below the prepared one.", "r²SCAN+rVV10": 1.42, "CCSD(T) on a cluster": 1.59, "HSE06-D3(BJ)": 1.48, "rev-vdW-DF2": 1.36, "RPBE": 1.43, "ωB97M-V on a cluster": 1.5}, {"member": "α-cristobalite SiO₂(101) with 4.9 single silanols per nm²; site 1; (*O)₃SiF; bond to *O (a back bond)", "note": "Its own record lists a doubt.", "r²SCAN+rVV10": 1.53, "CCSD(T) on a cluster": 1.75, "HSE06-D3(BJ)": 1.62, "rev-vdW-DF2": 1.52, "RPBE": 1.93, "ωB97M-V on a cluster": 1.66}], "agreement": {"margin": 0.03, "all methods but CCSD(T) on a cluster and RPBE and ωB97M-V on a cluster": {"on_each_member's_sign": {"agree": 2, "disagree": 0}, "on_each_pair's_order": {"agree": 1, "disagree": 0}}, "all methods": {"on_each_member's_sign": {"agree": 2, "disagree": 0}, "on_each_pair's_order": {"agree": 1, "disagree": 0}}, "HSE06-D3(BJ) against r²SCAN+rVV10": {"on_each_member's_sign": {"agree": 2, "disagree": 0}, "on_each_pair's_order": {"agree": 1, "disagree": 0}, "mean_difference": 0.075, "mean_absolute_difference_as_percent_of_the_mean_size": 5.1, "mean_absolute_difference_in_changes_between_members_as_percent_of_their_mean_size": 27.3}, "rev-vdW-DF2 against r²SCAN+rVV10": {"on_each_member's_sign": {"agree": 2, "disagree": 0}, "on_each_pair's_order": {"agree": 1, "disagree": 0}, "mean_difference": -0.035, "mean_absolute_difference_as_percent_of_the_mean_size": 2.4, "mean_absolute_difference_in_changes_between_members_as_percent_of_their_mean_size": 45.5}, "CCSD(T) on a cluster against r²SCAN+rVV10": {"on_each_member's_sign": {"agree": 2, "disagree": 0}, "on_each_pair's_order": {"agree": 1, "disagree": 0}, "mean_difference": 0.195, "mean_absolute_difference_as_percent_of_the_mean_size": 13.2, "mean_absolute_difference_in_changes_between_members_as_percent_of_their_mean_size": 45.5}, "RPBE against r²SCAN+rVV10": {"on_each_member's_sign": {"agree": 2, "disagree": 0}, "on_each_pair's_order": {"agree": 1, "disagree": 0}, "mean_difference": 0.205, "mean_absolute_difference_as_percent_of_the_mean_size": 13.9, "mean_absolute_difference_in_changes_between_members_as_percent_of_their_mean_size": 354.5}, "ωB97M-V on a cluster against r²SCAN+rVV10": {"on_each_member's_sign": {"agree": 2, "disagree": 0}, "on_each_pair's_order": {"agree": 1, "disagree": 0}, "mean_difference": 0.105, "mean_absolute_difference_as_percent_of_the_mean_size": 7.1, "mean_absolute_difference_in_changes_between_members_as_percent_of_their_mean_size": 45.5}}}, {"quantity": "the largest rise on the whole way from the reactants to the products, any desorption included, in eV", "methods_and_checks": ["Plane-wave PAW DFT on slabs in VASP 6.6.1, with no zero-point terms. A learned potential proposed the structures, r²SCAN+rVV10 converged them, and any other method is a single point on those. Where 17 saddles from the same search were set against experiments, mostly for small molecules on silicon and metals, r²SCAN+rVV10's energy from the gas was off by 0.38 eV on average (70% of their mean size), and too low in 16. Against seven measured activation energies of eliminations from silanes, halodisilanes and germanes in the gas, r²SCAN+rVV10 with zero-point terms was off by 0.18 eV on average (8%), and missed our mark on the changes between like reactions (0.28 eV off, or about 100% of their mean size). On those molecules ωB97M-V (7%) and CCSD(T) (5%) met our marks. The highest step of one atom's removal didn't predict the measured activation energies of eight whole etches of Si and SiO₂, and missed our mark. Three of those, all by halogens or their atoms, had a stage for which no path to a stable product was found, and the other five were off by 0.8 eV on average (about 80%). These checks, and any counts of repeated searches, are from calculations in our DFT code, another code. The quickest 26 of 28 steps that were searched afresh in both codes had the same sort of outcome, though in one a search found only a part of the path. Their r²SCAN+rVV10 barriers and other energies differed by a mean 0.018 eV (under 2%), and by at most 0.05 eV but for two reaction energies (0.13 and 0.28 eV), whose searches probably found different products. The other 2 weren't compared. RPBE has no dispersion term, so can put a state that dispersion binds, as it does a large adsorbed molecule, far too high. The methods' agreement is therefore also counted without it. A value “on a cluster” is a hybrid's on the slab, corrected to the named method on a cluster that is cut from it, and so isn't independent of that hybrid's."], "members": [{"member": "amorphous SiO₂ with 4.1 OH per nm²; site 1; (*O)₃SiF; bond to *O (a back bond)", "note": "Its own record lists a doubt. It counts from a form of the surface 0.25 eV below the prepared one.", "r²SCAN+rVV10": 1.42, "CCSD(T) on a cluster": 1.59, "HSE06-D3(BJ)": 1.48, "rev-vdW-DF2": 1.36, "RPBE": 1.43, "ωB97M-V on a cluster": 1.5}, {"member": "α-cristobalite SiO₂(101) with 4.9 single silanols per nm²; site 1; (*O)₃SiF; bond to *O (a back bond)", "note": "Its own record lists a doubt.", "r²SCAN+rVV10": 1.53, "CCSD(T) on a cluster": 1.75, "HSE06-D3(BJ)": 1.62, "rev-vdW-DF2": 1.52, "RPBE": 1.93, "ωB97M-V on a cluster": 1.66}], "agreement": {"margin": 0.03, "all methods but CCSD(T) on a cluster and RPBE and ωB97M-V on a cluster": {"on_each_member's_sign": {"agree": 2, "disagree": 0}, "on_each_pair's_order": {"agree": 1, "disagree": 0}}, "all methods": {"on_each_member's_sign": {"agree": 2, "disagree": 0}, "on_each_pair's_order": {"agree": 1, "disagree": 0}}, "HSE06-D3(BJ) against r²SCAN+rVV10": {"on_each_member's_sign": {"agree": 2, "disagree": 0}, "on_each_pair's_order": {"agree": 1, "disagree": 0}, "mean_difference": 0.075, "mean_absolute_difference_as_percent_of_the_mean_size": 5.1, "mean_absolute_difference_in_changes_between_members_as_percent_of_their_mean_size": 27.3}, "rev-vdW-DF2 against r²SCAN+rVV10": {"on_each_member's_sign": {"agree": 2, "disagree": 0}, "on_each_pair's_order": {"agree": 1, "disagree": 0}, "mean_difference": -0.035, "mean_absolute_difference_as_percent_of_the_mean_size": 2.4, "mean_absolute_difference_in_changes_between_members_as_percent_of_their_mean_size": 45.5}, "CCSD(T) on a cluster against r²SCAN+rVV10": {"on_each_member's_sign": {"agree": 2, "disagree": 0}, "on_each_pair's_order": {"agree": 1, "disagree": 0}, "mean_difference": 0.195, "mean_absolute_difference_as_percent_of_the_mean_size": 13.2, "mean_absolute_difference_in_changes_between_members_as_percent_of_their_mean_size": 45.5}, "RPBE against r²SCAN+rVV10": {"on_each_member's_sign": {"agree": 2, "disagree": 0}, "on_each_pair's_order": {"agree": 1, "disagree": 0}, "mean_difference": 0.205, "mean_absolute_difference_as_percent_of_the_mean_size": 13.9, "mean_absolute_difference_in_changes_between_members_as_percent_of_their_mean_size": 354.5}, "ωB97M-V on a cluster against r²SCAN+rVV10": {"on_each_member's_sign": {"agree": 2, "disagree": 0}, "on_each_pair's_order": {"agree": 1, "disagree": 0}, "mean_difference": 0.105, "mean_absolute_difference_as_percent_of_the_mean_size": 7.1, "mean_absolute_difference_in_changes_between_members_as_percent_of_their_mean_size": 45.5}}}, {"quantity": "the saddle's energy from the gas, in eV", "methods_and_checks": ["Plane-wave PAW DFT on slabs in VASP 6.6.1, with no zero-point terms. A learned potential proposed the structures, r²SCAN+rVV10 converged them, and any other method is a single point on those. Where 17 saddles from the same search were set against experiments, mostly for small molecules on silicon and metals, r²SCAN+rVV10's energy from the gas was off by 0.38 eV on average (70% of their mean size), and too low in 16. Against seven measured activation energies of eliminations from silanes, halodisilanes and germanes in the gas, r²SCAN+rVV10 with zero-point terms was off by 0.18 eV on average (8%), and missed our mark on the changes between like reactions (0.28 eV off, or about 100% of their mean size). On those molecules ωB97M-V (7%) and CCSD(T) (5%) met our marks. The highest step of one atom's removal didn't predict the measured activation energies of eight whole etches of Si and SiO₂, and missed our mark. Three of those, all by halogens or their atoms, had a stage for which no path to a stable product was found, and the other five were off by 0.8 eV on average (about 80%). These checks, and any counts of repeated searches, are from calculations in our DFT code, another code. The quickest 26 of 28 steps that were searched afresh in both codes had the same sort of outcome, though in one a search found only a part of the path. Their r²SCAN+rVV10 barriers and other energies differed by a mean 0.018 eV (under 2%), and by at most 0.05 eV but for two reaction energies (0.13 and 0.28 eV), whose searches probably found different products. The other 2 weren't compared. RPBE has no dispersion term, so can put a state that dispersion binds, as it does a large adsorbed molecule, far too high. The methods' agreement is therefore also counted without it. A value “on a cluster” is a hybrid's on the slab, corrected to the named method on a cluster that is cut from it, and so isn't independent of that hybrid's."], "members": [{"member": "amorphous SiO₂ with 4.1 OH per nm²; site 1; (*O)₃SiF; bond to *O (a back bond)", "note": "Its own record lists a doubt. It counts from a form of the surface 0.25 eV below the prepared one.", "r²SCAN+rVV10": 0.75, "CCSD(T) on a cluster": 0.97, "HSE06-D3(BJ)": 0.87, "rev-vdW-DF2": 0.71, "RPBE": 1.35, "ωB97M-V on a cluster": 0.89}, {"member": "α-cristobalite SiO₂(101) with 4.9 single silanols per nm²; site 1; (*O)₃SiF; bond to *O (a back bond)", "note": "Its own record lists a doubt.", "r²SCAN+rVV10": 0.77, "CCSD(T) on a cluster": 1.04, "HSE06-D3(BJ)": 0.91, "rev-vdW-DF2": 0.8, "RPBE": 1.59, "ωB97M-V on a cluster": 0.94}], "agreement": {"margin": 0.03, "all methods but CCSD(T) on a cluster and RPBE and ωB97M-V on a cluster": {"on_each_member's_sign": {"agree": 2, "disagree": 0}, "on_each_pair's_order": {"agree": 0, "disagree": 0, "too_close_to_tell": 1}}, "all methods": {"on_each_member's_sign": {"agree": 2, "disagree": 0}, "on_each_pair's_order": {"agree": 0, "disagree": 0, "too_close_to_tell": 1}}, "HSE06-D3(BJ) against r²SCAN+rVV10": {"on_each_member's_sign": {"agree": 2, "disagree": 0}, "on_each_pair's_order": {"agree": 0, "disagree": 0, "too_close_to_tell": 1}, "mean_difference": 0.13, "mean_absolute_difference_as_percent_of_the_mean_size": 17.1, "mean_absolute_difference_in_changes_between_members_as_percent_of_their_mean_size": null}, "rev-vdW-DF2 against r²SCAN+rVV10": {"on_each_member's_sign": {"agree": 2, "disagree": 0}, "on_each_pair's_order": {"agree": 0, "disagree": 0, "too_close_to_tell": 1}, "mean_difference": -0.005, "mean_absolute_difference_as_percent_of_the_mean_size": 4.6, "mean_absolute_difference_in_changes_between_members_as_percent_of_their_mean_size": null}, "CCSD(T) on a cluster against r²SCAN+rVV10": {"on_each_member's_sign": {"agree": 2, "disagree": 0}, "on_each_pair's_order": {"agree": 0, "disagree": 0, "too_close_to_tell": 1}, "mean_difference": 0.245, "mean_absolute_difference_as_percent_of_the_mean_size": 32.2, "mean_absolute_difference_in_changes_between_members_as_percent_of_their_mean_size": null}, "RPBE against r²SCAN+rVV10": {"on_each_member's_sign": {"agree": 2, "disagree": 0}, "on_each_pair's_order": {"agree": 0, "disagree": 0, "too_close_to_tell": 1}, "mean_difference": 0.71, "mean_absolute_difference_as_percent_of_the_mean_size": 93.4, "mean_absolute_difference_in_changes_between_members_as_percent_of_their_mean_size": null}, "ωB97M-V on a cluster against r²SCAN+rVV10": {"on_each_member's_sign": {"agree": 2, "disagree": 0}, "on_each_pair's_order": {"agree": 0, "disagree": 0, "too_close_to_tell": 1}, "mean_difference": 0.155, "mean_absolute_difference_as_percent_of_the_mean_size": 20.4, "mean_absolute_difference_in_changes_between_members_as_percent_of_their_mean_size": null}}}, {"quantity": "the adsorption energy, in eV", "methods_and_checks": ["Plane-wave PAW DFT on slabs in VASP 6.6.1, with no zero-point terms. A learned potential proposed the structures, r²SCAN+rVV10 converged them, and any other method is a single point on those. Where 17 saddles from the same search were set against experiments, mostly for small molecules on silicon and metals, r²SCAN+rVV10's energy from the gas was off by 0.38 eV on average (70% of their mean size), and too low in 16. Against seven measured activation energies of eliminations from silanes, halodisilanes and germanes in the gas, r²SCAN+rVV10 with zero-point terms was off by 0.18 eV on average (8%), and missed our mark on the changes between like reactions (0.28 eV off, or about 100% of their mean size). On those molecules ωB97M-V (7%) and CCSD(T) (5%) met our marks. The highest step of one atom's removal didn't predict the measured activation energies of eight whole etches of Si and SiO₂, and missed our mark. Three of those, all by halogens or their atoms, had a stage for which no path to a stable product was found, and the other five were off by 0.8 eV on average (about 80%). These checks, and any counts of repeated searches, are from calculations in our DFT code, another code. The quickest 26 of 28 steps that were searched afresh in both codes had the same sort of outcome, though in one a search found only a part of the path. Their r²SCAN+rVV10 barriers and other energies differed by a mean 0.018 eV (under 2%), and by at most 0.05 eV but for two reaction energies (0.13 and 0.28 eV), whose searches probably found different products. The other 2 weren't compared. RPBE has no dispersion term, so can put a state that dispersion binds, as it does a large adsorbed molecule, far too high. The methods' agreement is therefore also counted without it. A value “on a cluster” is a hybrid's on the slab, corrected to the named method on a cluster that is cut from it, and so isn't independent of that hybrid's."], "members": [{"member": "amorphous SiO₂ with 4.1 OH per nm²; site 1; (*O)₃SiF; bond to *O (a back bond)", "note": "Its own record lists a doubt. It counts from a form of the surface 0.25 eV below the prepared one.", "r²SCAN+rVV10": -0.67, "CCSD(T) on a cluster": -0.61, "HSE06-D3(BJ)": -0.61, "rev-vdW-DF2": -0.65, "RPBE": -0.08, "ωB97M-V on a cluster": -0.61}, {"member": "α-cristobalite SiO₂(101) with 4.9 single silanols per nm²; site 1; (*O)₃SiF; bond to *O (a back bond)", "note": "Its own record lists a doubt.", "r²SCAN+rVV10": -0.76, "CCSD(T) on a cluster": -0.71, "HSE06-D3(BJ)": -0.71, "rev-vdW-DF2": -0.72, "RPBE": -0.35, "ωB97M-V on a cluster": -0.71}], "agreement": {"margin": 0.03, "all methods but CCSD(T) on a cluster and RPBE and ωB97M-V on a cluster": {"on_each_member's_sign": {"agree": 2, "disagree": 0}, "on_each_pair's_order": {"agree": 1, "disagree": 0}}, "all methods": {"on_each_member's_sign": {"agree": 2, "disagree": 0}, "on_each_pair's_order": {"agree": 1, "disagree": 0}}, "HSE06-D3(BJ) against r²SCAN+rVV10": {"on_each_member's_sign": {"agree": 2, "disagree": 0}, "on_each_pair's_order": {"agree": 1, "disagree": 0}, "mean_difference": 0.055, "mean_absolute_difference_as_percent_of_the_mean_size": 7.7, "mean_absolute_difference_in_changes_between_members_as_percent_of_their_mean_size": 11.1}, "rev-vdW-DF2 against r²SCAN+rVV10": {"on_each_member's_sign": {"agree": 2, "disagree": 0}, "on_each_pair's_order": {"agree": 1, "disagree": 0}, "mean_difference": 0.03, "mean_absolute_difference_as_percent_of_the_mean_size": 4.2, "mean_absolute_difference_in_changes_between_members_as_percent_of_their_mean_size": 22.2}, "CCSD(T) on a cluster against r²SCAN+rVV10": {"on_each_member's_sign": {"agree": 2, "disagree": 0}, "on_each_pair's_order": {"agree": 1, "disagree": 0}, "mean_difference": 0.055, "mean_absolute_difference_as_percent_of_the_mean_size": 7.7, "mean_absolute_difference_in_changes_between_members_as_percent_of_their_mean_size": 11.1}, "RPBE against r²SCAN+rVV10": {"on_each_member's_sign": {"agree": 2, "disagree": 0}, "on_each_pair's_order": {"agree": 1, "disagree": 0}, "mean_difference": 0.5, "mean_absolute_difference_as_percent_of_the_mean_size": 69.9, "mean_absolute_difference_in_changes_between_members_as_percent_of_their_mean_size": 200.0}, "ωB97M-V on a cluster against r²SCAN+rVV10": {"on_each_member's_sign": {"agree": 2, "disagree": 0}, "on_each_pair's_order": {"agree": 1, "disagree": 0}, "mean_difference": 0.055, "mean_absolute_difference_as_percent_of_the_mean_size": 7.7, "mean_absolute_difference_in_changes_between_members_as_percent_of_their_mean_size": 11.1}}}, {"quantity": "the reaction energy, in eV", "methods_and_checks": ["Plane-wave PAW DFT on slabs in VASP 6.6.1, with no zero-point terms. A learned potential proposed the structures, r²SCAN+rVV10 converged them, and any other method is a single point on those. Where 17 saddles from the same search were set against experiments, mostly for small molecules on silicon and metals, r²SCAN+rVV10's energy from the gas was off by 0.38 eV on average (70% of their mean size), and too low in 16. Against seven measured activation energies of eliminations from silanes, halodisilanes and germanes in the gas, r²SCAN+rVV10 with zero-point terms was off by 0.18 eV on average (8%), and missed our mark on the changes between like reactions (0.28 eV off, or about 100% of their mean size). On those molecules ωB97M-V (7%) and CCSD(T) (5%) met our marks. The highest step of one atom's removal didn't predict the measured activation energies of eight whole etches of Si and SiO₂, and missed our mark. Three of those, all by halogens or their atoms, had a stage for which no path to a stable product was found, and the other five were off by 0.8 eV on average (about 80%). These checks, and any counts of repeated searches, are from calculations in our DFT code, another code. The quickest 26 of 28 steps that were searched afresh in both codes had the same sort of outcome, though in one a search found only a part of the path. Their r²SCAN+rVV10 barriers and other energies differed by a mean 0.018 eV (under 2%), and by at most 0.05 eV but for two reaction energies (0.13 and 0.28 eV), whose searches probably found different products. The other 2 weren't compared. RPBE has no dispersion term, so can put a state that dispersion binds, as it does a large adsorbed molecule, far too high. The methods' agreement is therefore also counted without it. A value “on a cluster” is a hybrid's on the slab, corrected to the named method on a cluster that is cut from it, and so isn't independent of that hybrid's."], "members": [{"member": "amorphous SiO₂ with 4.1 OH per nm²; site 1; (*O)₃SiF; bond to *O (a back bond)", "note": "Its own record lists a doubt. It counts from a form of the surface 0.25 eV below the prepared one.", "r²SCAN+rVV10": -1.17, "CCSD(T) on a cluster": -1.11, "HSE06-D3(BJ)": -1.12, "rev-vdW-DF2": -1.13, "RPBE": -0.81, "ωB97M-V on a cluster": -1.13}, {"member": "α-cristobalite SiO₂(101) with 4.9 single silanols per nm²; site 1; (*O)₃SiF; bond to *O (a back bond)", "note": "Its own record lists a doubt. It's to the lowest product found, which is at another bond or site than the path. The path's own is +0.34 eV in r²SCAN+rVV10.", "r²SCAN+rVV10": -0.23, "HSE06-D3(BJ)": -0.13, "rev-vdW-DF2": -0.19, "RPBE": 0.45}], "agreement": {"margin": 0.03, "all methods but CCSD(T) on a cluster and RPBE and ωB97M-V on a cluster": {"on_each_member's_sign": {"agree": 2, "disagree": 0}, "on_each_pair's_order": {"agree": 1, "disagree": 0}}, "all methods": {"on_each_member's_sign": {"agree": 1, "disagree": 1}, "on_each_pair's_order": {"agree": 1, "disagree": 0}}, "HSE06-D3(BJ) against r²SCAN+rVV10": {"on_each_member's_sign": {"agree": 2, "disagree": 0}, "on_each_pair's_order": {"agree": 1, "disagree": 0}, "mean_difference": 0.075, "mean_absolute_difference_as_percent_of_the_mean_size": 10.7, "mean_absolute_difference_in_changes_between_members_as_percent_of_their_mean_size": 5.3}, "rev-vdW-DF2 against r²SCAN+rVV10": {"on_each_member's_sign": {"agree": 2, "disagree": 0}, "on_each_pair's_order": {"agree": 1, "disagree": 0}, "mean_difference": 0.04, "mean_absolute_difference_as_percent_of_the_mean_size": 5.7, "mean_absolute_difference_in_changes_between_members_as_percent_of_their_mean_size": 0.0}, "RPBE against r²SCAN+rVV10": {"on_each_member's_sign": {"agree": 1, "disagree": 1}, "on_each_pair's_order": {"agree": 1, "disagree": 0}, "mean_difference": 0.52, "mean_absolute_difference_as_percent_of_the_mean_size": 74.3, "mean_absolute_difference_in_changes_between_members_as_percent_of_their_mean_size": 34.0}}}]}